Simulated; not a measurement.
{"formula": "ZnBe2Se3", "space_group": "Cc", "property": "Raman spectrum", "method": {"name": "harmonic modes at Γ, from force constants, Born charges and Raman tensors by perturbation theory in r²SCAN, with Placzek's formula for a powder's areas at 532 nm and 300 K, off resonance", "program": "The DFT code, with our own scripts for the modes, their symmetries and their areas", "known_error": "In our tests on 40 insulators, half of 110 measured Raman lines were met within 1.4%, and nine in ten within 7%; the line of largest area was the one that is measured strongest in 8 of 10 crystals (whose spectra we took from memory), and no efficiency was set against a measured one."}, "notes": ["Strongest means of largest area. Widths aren't calculated, and a narrow line may stand taller.", "Only a few kinds of bond are examined in naming a mode's motion, so it may also stretch others.", "The remaining notes are on the crystal's structure and ground state.", "The gap in r²SCAN is typically 20 to 30% too narrow, by our tests."], "structure": {"cell": {"a": 6.517, "b": 11.322, "c": 6.505, "beta": 109.1}, "sites": [["Zn", "4a", 0, 0.0863, 0], ["Be", "4a", -0.0002, 0.4167, 0.0014], ["Be", "4a", 0.002, 0.2543, 0.502], ["Se", "4a", 0.1047, 0.4183, 0.3682], ["Se", "4a", 0.1349, 0.2621, 0.8701], ["Se", "4a", 0.1394, 0.0951, 0.3934]], "relaxed_in": "r²SCAN", "starting_structure": "a calculated one from the Alexandria database"}, "values": {"lines_allowed_by_symmetry": 33, "strongest_line_cm-1": 189, "strongest_line_percent_of_area": 27, "strongest_line_efficiency_1e-9_per_cm_per_sr": 130, "total_efficiency_1e-9_per_cm_per_sr": 470, "lines": [{"frequency_cm-1": 78, "symmetry": "A″", "area_percent_of_strongest": "<1", "kinetic_energy_and_motion": "Se 57%, Zn 41%"}, {"frequency_cm-1": 79, "symmetry": "A′", "area_percent_of_strongest": 3, "kinetic_energy_and_motion": "Se 59%, Zn 38%"}, {"frequency_cm-1": 95, "symmetry": "A″", "area_percent_of_strongest": 3, "kinetic_energy_and_motion": "Se 56%, Zn 41%"}, {"frequency_cm-1": 105, "symmetry": "A′", "area_percent_of_strongest": 30, "kinetic_energy_and_motion": "Se 64%, Zn 32%"}, {"frequency_cm-1": 121, "symmetry": "A′", "area_percent_of_strongest": 27, "kinetic_energy_and_motion": "Se 69%, Zn 25%"}, {"frequency_cm-1": 124, "symmetry": "A″", "area_percent_of_strongest": 9, "kinetic_energy_and_motion": "Se 75%, Zn 20%"}, {"frequency_cm-1": 140, "symmetry": "A″", "area_percent_of_strongest": 4, "kinetic_energy_and_motion": "Se 64%, Zn 31%"}, {"frequency_cm-1": 145, "symmetry": "A′", "area_percent_of_strongest": 15, "kinetic_energy_and_motion": "Se 73%, Zn 22%"}, {"frequency_cm-1": 157, "symmetry": "A′", "area_percent_of_strongest": 4, "kinetic_energy_and_motion": "Se 79%, Zn 16%"}, {"frequency_cm-1": 162, "symmetry": "A″", "area_percent_of_strongest": 3, "kinetic_energy_and_motion": "Se 81%"}, {"frequency_cm-1": 188, "symmetry": "A″", "area_percent_of_strongest": "<1", "kinetic_energy_and_motion": "Se 100%"}, {"frequency_cm-1": 189, "symmetry": "A′", "area_percent_of_strongest": 100, "kinetic_energy_and_motion": "Se 93%"}, {"frequency_cm-1": 194, "symmetry": "A″", "area_percent_of_strongest": 2, "kinetic_energy_and_motion": "Se 95%"}, {"frequency_cm-1": 197, "symmetry": "A′", "area_percent_of_strongest": 13, "kinetic_energy_and_motion": "Se 98%"}, {"frequency_cm-1": 205, "symmetry": "A″", "area_percent_of_strongest": "<1", "kinetic_energy_and_motion": "Se 85%"}, {"frequency_cm-1": 221, "symmetry": "A′", "area_percent_of_strongest": 5, "kinetic_energy_and_motion": "Se 50%, Zn 50%"}, {"frequency_cm-1": 226, "symmetry": "A″", "area_percent_of_strongest": "<1", "kinetic_energy_and_motion": "Se 59%, Zn 40%"}, {"frequency_cm-1": 227, "symmetry": "A″", "area_percent_of_strongest": 9, "kinetic_energy_and_motion": "Se 62%, Zn 38%"}, {"frequency_cm-1": 229, "symmetry": "A′", "area_percent_of_strongest": 9, "kinetic_energy_and_motion": "Se 65%, Zn 35%"}, {"frequency_cm-1": 230, "symmetry": "A′", "area_percent_of_strongest": 12, "kinetic_energy_and_motion": "Se 66%, Zn 34%"}, {"frequency_cm-1": 233, "symmetry": "A″", "area_percent_of_strongest": 2, "kinetic_energy_and_motion": "Se 65%, Zn 35%"}, {"frequency_cm-1": 425, "symmetry": "A′", "area_percent_of_strongest": 10, "kinetic_energy_and_motion": "Be 93%; stretches Be–Se"}, {"frequency_cm-1": 431, "symmetry": "A″", "area_percent_of_strongest": 3, "kinetic_energy_and_motion": "Be 93%; stretches Be–Se"}, {"frequency_cm-1": 442, "symmetry": "A′", "area_percent_of_strongest": 7, "kinetic_energy_and_motion": "Be 93%; stretches Be–Se"}, {"frequency_cm-1": 448, "symmetry": "A″", "area_percent_of_strongest": 3, "kinetic_energy_and_motion": "Be 95%; stretches Be–Se"}, {"frequency_cm-1": 461, "symmetry": "A′", "area_percent_of_strongest": 26, "kinetic_energy_and_motion": "Be 91%; stretches Be–Se"}, {"frequency_cm-1": 473, "symmetry": "A″", "area_percent_of_strongest": 13, "kinetic_energy_and_motion": "Be 93%; stretches Be–Se"}, {"frequency_cm-1": 476, "symmetry": "A′", "area_percent_of_strongest": 13, "kinetic_energy_and_motion": "Be 92%; stretches Be–Se"}, {"frequency_cm-1": 489, "symmetry": "A″", "area_percent_of_strongest": 2, "kinetic_energy_and_motion": "Be 97%; stretches Be–Se"}, {"frequency_cm-1": 491, "symmetry": "A″", "area_percent_of_strongest": 11, "kinetic_energy_and_motion": "Be 96%; stretches Be–Se"}, {"frequency_cm-1": 504, "symmetry": "A′", "area_percent_of_strongest": 13, "kinetic_energy_and_motion": "Be 97%; stretches Be–Se"}, {"frequency_cm-1": 511, "symmetry": "A′", "area_percent_of_strongest": 8, "kinetic_energy_and_motion": "Be 97%; stretches Be–Se"}, {"frequency_cm-1": 523, "symmetry": "A″", "area_percent_of_strongest": 7, "kinetic_energy_and_motion": "Be 99%; stretches Be–Se"}], "optical_modes_by_where_symmetry_allows_them": {"Raman and infrared": "16A′ + 17A″"}, "mean_electronic_permittivity": 5.86}, "ground_state": {"method": "r²SCAN", "program": "dft", "energy_above_hull_meV_per_atom": 14, "magnetic_order": "none"}, "notes_on_the_results": {"notes": ["In the vibration at 189 cm⁻¹, with the largest move of an atom taken as 0.1 Å, the first-order changes of length include 0.00 to +0.05 Å for Be–Se (2.22 to 2.27 Å long, and changing most at 2.25) and −0.09 to −0.02 Å for Zn–Se (2.42 to 2.44 Å long).", "For the three strongest lines, the sites with at least 15% of the kinetic energy are: Se3 (47%), Se2 (30%) and Se1 (16%) in the A′ line at 189 cm⁻¹; Zn (32%), Se2 (31%) and Se1 (19%) in the A′ line at 105 cm⁻¹; Se2 (45%), Zn (25%) and Se1 (23%) in the A′ line at 121 cm⁻¹. An element's sites are numbered in the structure's order.", "Polar modes are given at their transverse frequencies, with only the Raman area that is scattered within about 15 cm⁻¹ of those. Their longitudinal and oblique waves scatter at other frequencies, up to 541 cm⁻¹, and are left out of the lines, the total and the shares.", "A separate calculation of its harmonic spectrum, by frozen waves, found no imaginary mode at its own wavevectors."]}, "run_times": {"this_property": ["r²SCAN DFPT Γ-point phonons, permittivity and Born charges with their ground state (12 atoms, 36 k-points, further k-points of its own for the field's response): 31 s on 16 vCPUs (AMD EPYC).", "r²SCAN DFPT Raman tensors and χ⁽²⁾ with their ground state (12 atoms, 3×3×3 k-mesh, 5×5×5 k-mesh for the density and further k-points of its own for the field's response): 7.3 min on 16 vCPUs (AMD EPYC).", "Together these used 2.1 vCPU-hours."]}}